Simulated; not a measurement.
{"formula": "InAs", "space_group": "F-43m", "property": "point defect", "of": {"defect": "P on As's site"}, "method": {"name": "HSE06 supercell at one k-point, with the atoms relaxed from where r²SCAN+rVV10 left them after a search in PBEsol, and corrected for its size, with r²SCAN+rVV10's changes of energy in a larger supercell of 128 atoms", "program": "VASP 6.6.1, with our DFT code for the band gap and the permittivities, and pydefect 0.10.1 for the correction", "known_error": "This sort of defect wasn't checked systematically, but donors' levels deeper than 0.1 eV were 0.3 eV from measured ones on average, and anion vacancies' 0.5 eV; those tests had no larger supercell and no relaxation in the hybrid. This method failed a later check on impurities in Ge, which was that check's only host with a gap under 1 eV. It missed 9 of 19 measured levels, and we allowed at most a fifth. With each missed one put at a band edge, it was off by 31% of the gap on average, and a guess of mid-gap by 24%. That leaves out 11 more, which it hadn't settled or hadn't been run for."}, "notes": ["Charges from +2 to −2 were calculated, in a supercell of 54 atoms whose images lie 12.9 Å apart. There, at one mean-value k-point, away from Γ, VASP relaxed 16 defect structures with PBEsol, and then, with r²SCAN+rVV10, the best at each charge that the defect held. A relaxation stops, often at its first step in the second functional, once it is predicted to gain under 4 meV more in the first or 8 meV in the second, and that gain is counted. One that runs out of steps may have up to 50 meV left. The size correction (after Kumagai and Oba) uses a static permittivity of 14.9, from our DFT code's perturbation theory with r²SCAN. That functional gives this crystal a direct gap of only 0.15 eV, so the permittivity is a rough one, from a coarse k-mesh that avoids the points of high symmetry.", "An electron that might trap itself beside it wasn't sought. Only the nearest neighbours are listed, so longer bonds may be left out."], "caution": "The crystal's structure or ground state is in some doubt; see the notes after the results.", "values": {"host_band_gap_eV": 0.43, "stable_charges": [0], "transition_levels": []}, "structure": {"cell": {"a": 6.082}, "sites": [["In", "4a", 0, 0, 0], ["As", "4c", 0.25, 0.25, 0.25]], "relaxed_in": "r²SCAN+rVV10", "starting_structure": "a measured one from the Crystallography Open Database"}, "ground_state": {"method": "r²SCAN+rVV10", "program": "our DFT code", "energy_above_hull_meV_per_atom": 0, "magnetic_order": "none"}, "notes_on_the_results": {"notes": ["VASP then relaxed the perfect cell and two of the defect's structures in HSE06, on the same lattice but without dispersion forces. The perfect cell's atoms hardly moved. The valence-band top is the perfect cell's highest level, moved by r²SCAN's step from its k-point to the true top, and the gap of 0.4 eV is HSE06's by our DFT code.", "With r²SCAN+rVV10, VASP also relaxed the states that are stable or nearly so in a larger supercell, of 128 atoms whose images lie 17.2 Å apart, and corrected them likewise. That changed their energies by 0.00 eV at 0. HSE06 wasn't run in that cell, and its energies at those charges are given the same changes.", "The defect is neutral at every Fermi level, with no level found in the gap. No positive state was found to be stable in the gap. No negative state was found to be stable in the gap.", "Counting from the valence-band top, the study from r²SCAN+rVV10's energies, in the same gap, has no level in the gap.", "At a charge of 0, it has 4 In at 2.58 Å, where As had 4 In at 2.63 Å.", "The defect's own relaxation in HSE06 gained 0.02 eV at +2 and 0.00 eV at 0.", "The functionals r²SCAN+rVV10, HSE06 and DD-RSH-CAM agree that this defect stays neutral, with no donor or acceptor level. These results aren't independent: each hybrid starts from r²SCAN+rVV10's structures and spins and tries no other charge, and r²SCAN+rVV10 takes HSE06's band edges.", "The remaining notes are on the crystal's structure and ground state.", "In r²SCAN+rVV10, a gap as narrow as this crystal's is often half the real one, or less."]}, "run_times": {"this_property": ["Our DFT code, r²SCAN single point, 2 runs (2 atoms): 2 s (6×6×6 k-mesh) and 6 s (9×9×9 k-mesh) on 4 vCPUs (AMD EPYC 9R45).", "Our DFT code, r²SCAN single point with band energies, 4 runs (2 atoms, 7×7×7 k-mesh): from 3 s (bands at 2 k-points) to 5 s (bands at 4 k-points) on 4 vCPUs, summing to 16 s.", "Our DFT code, HSE06 single point with band energies, 2 runs (2 atoms, 7×7×7 k-mesh): 5 s (bands at 1 k-point) and 17 s (bands at 2 k-points) on 16 vCPUs (AMD EPYC).", "Our DFT code, r²SCAN DFPT permittivity and Born charges with their ground state (2 atoms, 5×5×5 k-mesh): 16 s on 4 vCPUs (Intel Xeon Platinum 8488C).", "Our DFT code, r²SCAN DFPT Γ-point phonons with their ground state (2 atoms, 5×5×5 k-mesh): 31 s on 4 vCPUs (Intel Xeon Platinum 8259CL).", "pydefect, finite-size charge corrections, 14 runs: 2 to 4 s each on 4 vCPUs (Intel Xeon), summing to 30 s.", "Its runs, timed or not, include those on the perfect crystal, and the semilocal search for the defect's structures."]}}